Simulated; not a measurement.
{"formula": "Cd4BeTe5", "space_group": "I-4", "property": "surface energy and band edges", "of": {"face": "(1 3 2)", "terminations": ["Te, with Cd4BeTe3 at 0.22 Å beneath it as cut", "Te, with Cd4BeTe3 at 0.26 Å beneath it as cut"]}, "method": {"name": "r²SCAN+rVV10 on a slab, with HSE06 for the band edges that are marked so", "program": "dft", "known_error": "In our tests on ten faces, ionisation energies were on average 0.4 eV off in HSE06 and 0.8 in r²SCAN, and up to 1.1 and 1.7 too low (MgO), and seven faces' affinities 0.3 and 0.4 eV off on average, and up to 0.9 and 1.2; the surface energy is untested."}, "notes": ["The cut breaks 5.7 Cd–Te (2.81 to 2.83 Å) and 1.4 Be–Te (2.46 Å) bonds per nm², for the two new faces together.", "The slab's two sides differ, so its energy and stress are their means, and any pair of numbers is in the order of the terminations.", "The slab is bare and stoichiometric. A learned potential (PET-OMat) chose its cut and starting positions, from which r²SCAN+rVV10 relaxed it, with its middle held. A reconstruction may have been missed.", "The remaining notes are on the crystal's structure and ground state.", "The gap in r²SCAN+rVV10 is typically 20 to 30% too narrow, by our tests.", "With spin–orbit coupling a gap in r²SCAN+rVV10 is usually too narrow, so it needn't be nearer the real one than the gap without."], "values": {"mean_surface_energy_J_per_m2": 0.4, "ionisation_energy_eV": [5.53, 5.51], "electron_affinity_eV": [3.93, 3.92], "ionisation_energy_hse06_eV": [5.74, 5.73], "electron_affinity_hse06_eV": [3.76, 3.74], "mean_tensile_surface_stress_averaged_over_directions_N_per_m": 0.3, "outer_atoms_move_out_from_slab_middle_A": [{"Te": 0.17}, {"Te": 0.17}]}, "structure": {"cell": {"a": 9.977, "c": 6.362}, "sites": [["Cd", "8g", 0.1027, 0.2914, 0.4993], ["Be", "2a", 0, 0, 0], ["Te", "2c", 0, 0.5, 0.25], ["Te", "8g", 0.0872, 0.817, 0.7801]], "relaxed_in": "r²SCAN+rVV10", "starting_structure": "a calculated one, made by putting other elements into a structure from the Materials Project or the Crystallography Open Database and relaxing it with the learned potential PET-OMat", "slab": {"atoms": 80, "thickness_A": 17.9, "surface_cell": {"a": 7.74, "b": 18.44, "gamma": 97.8}}}, "ground_state": {"method": "r²SCAN+rVV10", "program": "dft", "energy_above_hull_meV_per_atom": 11, "magnetic_order": "none"}, "notes_on_the_results": {"notes": ["The values leave out spin–orbit coupling, which takes the crystal's gap from 1.59 to 1.33 eV, and can move both band edges."]}, "run_times": {"this_property": ["The learned potential PET-OMat, first guess at the structure, which DFT may not use (10 atoms): 9 s on 4 vCPUs (Intel Xeon).", "The learned potential PET-OMat, screening and relaxations of candidate slabs, 4 runs (at most 128 atoms): from 57 s (1 face) to 5.7 min (15 faces) on 16 vCPUs, summing to 8.9 min.", "r²SCAN+rVV10 relaxation in a fixed cell (50 atoms, 3 k-points, cell with vacuum, 4 steps): 3.7 min on 4 vCPUs (Intel Xeon Platinum 8259CL).", "r²SCAN+rVV10 relaxation in a fixed cell, 5 runs (cell with vacuum): from 63 s (50 atoms, 3 k-points, 4 steps) to 2.5 min (80 atoms, 3 k-points, 5 steps) on 16 vCPUs, summing to 9.4 min.", "r²SCAN+rVV10 single point, 13 runs: from 23 s (50 atoms, 2 k-points, cell with vacuum) to 3.1 min (40 atoms, 49 k-points, cell with vacuum) on 16 vCPUs, summing to 19 min.", "r²SCAN+rVV10 single point, 5 runs: from 19 s (10 atoms, 45 k-points) to 46 s (20 atoms, 32 k-points) on 4 vCPUs, summing to 2.7 min.", "r²SCAN+rVV10 single point (80 atoms, 4 k-points, cell with vacuum): 5 s on one H100 GPU.", "r²SCAN+rVV10 single point with band energies, 3 runs (cell with vacuum): from 4.8 min (80 atoms, 4 k-points, bands at 10 k-points) to 5.9 min (60 atoms, 8 k-points, bands at 14 k-points) on 16 vCPUs (AMD EPYC), summing to 16 min.", "r²SCAN+rVV10 single point with band energies (10 atoms, 45 k-points, bands at 1 k-point): 11 s on 4 vCPUs (Intel Xeon Platinum 8488C).", "HSE06 single point (10 atoms, 45 k-points): 16 s on 16 vCPUs (AMD EPYC).", "HSE06 single point (50 atoms, 2 k-points, cell with vacuum): 56 min on 32 vCPUs (AMD EPYC).", "HSE06 single point, 2 runs (2 k-points, cell with vacuum): 12 min (40 atoms) and 31 min (50 atoms) on 16 vCPUs (AMD EPYC).", "Together these used 56 vCPU-hours and 5 s of an H100.", "These runs were for 5 cuts of its faces together."]}}